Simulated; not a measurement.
{"material": "amorphous SiO₂/largely crystalline HfO₂ with an oxide layer of 50% C and 50% Ta", "family": "dipole layers between amorphous silica and largely crystalline hafnia", "design": {"dopant": "Ta", "codopant": "C", "share": 50}, "added_cations_1e14_per_cm2": {"C": 3.63, "Ta": 3.63}, "method": "Learned potentials made this structure. NEP89 quenched the two films, and PET-MAD relaxed them, and then, with every mass set to 25 u, melted the middle of the stack at 5000 K, held it at 3200 K for 4.5 ps, cooled it to 1400 K in 9 ps and then to 100 K, and relaxed it. r²SCAN at 500 eV (PAW, Γ point, dipole correction) then relaxed it for up to 12 steps, towards 0.12 eV/Å. Atoms tagged 0 stayed where the potentials put them, and those tagged 2 moved as one body. The undoped stacks' and crystalline oxides' values were calculated beforehand in the DFT code, with the same PAW files. A threshold shift is the vacuum step of a blank, which is the same stack with a layer of HfO₂, less this stack's. In trials with C alone, no chain of bonds joined the silica to the hafnia in 12 of 16 cells. The shift of such a cell is that of two separate faces with the oxide between them, and not of a bonded gate stack. About half of the carbon was free CO₂.", "check_against_measurements": "This method missed its check: for six elements, differences between mean shifts were 0.32 V off, where 0.25 was allowed and predicting no change gives 0.44. That supports a large change's direction, and not its size. The other quantities are unchecked.", "limits": "There is no silicon channel, gate metal or fixed charge, and the layer was put at the interface by hand. The potentials have no explicit long-range electrostatics. PET-MAD's energies favour large dipoles more than r²SCAN's do, so it probably exaggerates differences between layers. The slab's free faces can set its gap. The melt's height is fixed by an assumed volume for each oxide, which the added thickness mostly repeats.", "note": "This is one small glass. Its step scatters from glass to glass by 0.6 to 1.2 V, depending on the layer, so only the mean of many is a prediction. A state's shares are as the DFT code divides it among the atoms, and another division would give other shares.", "zero_of_the_shifts": "The blank only adds HfO₂ to HfO₂, which should shift nothing, yet its vacuum step lies 0.26 ± 0.05 V from that of the stack with no layer, for an unknown cause. So the zero of these shifts is unsure by about that much, and those from the blank were mostly more negative than the measured ones.", "threshold_shift_of_all_cells_V": {"mean": -0.28, "standard_error": 0.088, "cells": 122, "mean_from_the_stack_with_no_layer": -0.017}, "r2SCAN": {"vacuum_step_hafnia_less_silica_eV": 0.398, "slab_gap_eV": 3.958, "highest_filled_state_shares": {"O": 0.95, "Si": 0.0, "Hf": 0.05, "Ta": 0.0, "C": 0.0}, "lowest_empty_state_shares": {"O": 0.51, "Si": 0.16, "Hf": 0.06, "Ta": 0.24, "C": 0.03}, "threshold_shift_V": -0.852, "largest_force_left_eV_per_angstrom": 0.942, "dopants": {"C": {"effective_coordination_number": 2.53, "oxygen_bond_angstrom": 1.242, "share_of_its_oxygens_on_Si": 0.1, "share_of_its_oxygens_on_Hf": 0.4}, "Ta": {"effective_coordination_number": 4.95, "oxygen_bond_angstrom": 1.936, "share_of_its_oxygens_on_Si": 0.1, "share_of_its_oxygens_on_Hf": 0.81}}, "Si_O_Si_bridges": 44, "oxygens_on_one_Si": 7, "O_O_bonds": 0}, "structure_from_the_learned_potentials": {"cell_angstrom": [10.5, 10.5, 30.0], "elements": "O O Si Si Si O O O Si O O Si O O Si O Si O Si Si O O O O O Si O Si O O O O Si O Si Si O O Si O O O O Si O O O O O O Si O O Si O O O O O O Si O Si O Si Si O O O Si Si O O O O O O O Hf O O Hf O Hf O Hf Hf O Hf O Hf Hf O O Hf O O O Hf O O O O O O Hf O O Hf O O Hf O O Hf O Hf O Hf O Hf Hf Hf O Hf O Hf O O O Hf O O O O O O O O O Hf O O Hf Ta O O O C O O C O O O O O O O Ta C Ta O O O O O O C Ta", "tags": "11100011100110011011101000011110000000100010011110101111001111101011100022111121112122111221121122212221122111211111211112212211121212112211111211111111111111111111111111", "positions_angstrom": [[5.477, 9.285, 10.573], [1.518, 1.22, 10.434], [0.635, 6.487, 11.054], [5.177, 0.056, 6.776], [10.236, 8.836, 7.162], [8.065, 0.122, 8.475], [3.059, 3.624, 11.926], [2.678, 9.477, 10.008], [6.838, 2.234, 11.667], [1.141, 4.42, 7.555], [4.697, 5.555, 5.595], [1.508, 3.857, 12.391], [7.861, 10.196, 15.088], [2.021, 5.082, 5.191], [1.091, 3.98, 5.989], [1.264, 7.915, 11.506], [5.346, 7.673, 10.701], [6.965, 6.523, 6.739], [9.073, 10.039, 9.578], [4.81, 5.181, 9.305], [1.109, 6.182, 9.502], [5.476, 10.496, 8.339], [8.048, 6.847, 9.106], [4.266, 1.364, 6.377], [8.49, 2.088, 6.746], [3.159, 6.142, 5.721], [2.283, 10.496, 5.405], [5.389, 0.24, 9.896], [1.19, 5.425, 12.146], [1.39, 3.165, 13.846], [5.118, 6.779, 9.364], [9.384, 10.019, 6.366], [2.674, 8.983, 5.919], [4.204, 9.258, 6.496], [2.622, 1.268, 6.389], [8.585, 3.684, 6.402], [8.774, 4.814, 7.583], [2.877, 6.382, 7.308], [2.593, 0.548, 9.502], [6.706, 0.15, 6.17], [2.934, 7.616, 5.037], [1.292, 8.655, 6.751], [9.51, 0.86, 10.389], [8.154, 0.487, 6.897], [1.854, 2.555, 5.811], [8.425, 8.987, 10.601], [3.25, 4.754, 9.215], [2.972, 9.402, 12.855], [5.294, 4.484, 10.705], [9.471, 7.399, 6.969], [4.616, 3.968, 12.119], [7.084, 4.106, 5.812], [6.759, 7.157, 11.35], [0.174, 1.581, 11.194], [6.577, 1.128, 10.55], [5.284, 9.896, 15.018], [10.009, 3.853, 5.556], [5.543, 4.683, 7.959], [3.9, 7.497, 11.432], [9.52, 6.625, 11.207], [8.213, 7.375, 10.622], [4.891, 4.943, 13.354], [2.709, 8.62, 11.424], [2.164, 1.002, 7.949], [5.116, 5.864, 14.682], [2.068, 5.464, 8.372], [0.366, 3.144, 11.452], [4.03, 1.117, 10.021], [5.463, 2.588, 12.403], [8.352, 6.4, 7.601], [6.032, 5.204, 6.485], [10.206, 9.215, 8.742], [9.369, 3.405, 23.318], [1.863, 10.266, 22.699], [8.132, 2.302, 19.04], [0.263, 3.648, 19.305], [2.875, 0.248, 19.236], [0.493, 2.068, 16.578], [3.306, 8.666, 23.148], [4.356, 5.602, 18.897], [7.661, 4.528, 21.232], [3.108, 6.175, 17.488], [9.948, 8.749, 24.963], [5.889, 3.739, 22.115], [1.894, 1.671, 24.624], [3.075, 1.629, 22.961], [7.295, 4.105, 19.339], [4.945, 5.743, 21.989], [7.746, 6.181, 16.826], [4.123, 3.448, 23.114], [8.681, 1.486, 23.114], [1.293, 10.451, 20.464], [8.696, 8.802, 18.934], [6.805, 4.822, 23.859], [5.921, 10.408, 22.122], [0.982, 9.173, 17.726], [9.76, 7.099, 23.077], [7.207, 7.812, 24.889], [5.931, 6.686, 23.938], [7.693, 0.274, 17.656], [9.874, 10.24, 22.823], [1.499, 3.621, 22.825], [1.975, 8.717, 24.778], [6.719, 2.029, 22.583], [3.089, 7.963, 16.115], [0.62, 6.992, 24.538], [1.717, 6.881, 22.839], [1.718, 1.793, 21.268], [7.752, 7.513, 20.334], [3.511, 7.906, 18.629], [1.886, 5.096, 24.847], [4.726, 1.341, 19.376], [9.238, 1.767, 21.254], [2.485, 4.143, 17.458], [8.376, 0.245, 19.642], [4.122, 2.744, 18.0], [8.714, 5.309, 23.079], [9.537, 6.62, 19.833], [0.217, 3.147, 21.191], [8.492, 4.277, 17.444], [0.896, 6.583, 20.89], [3.018, 5.242, 23.139], [0.506, 3.454, 24.519], [6.349, 0.391, 20.087], [8.376, 8.609, 23.484], [9.89, 1.489, 24.806], [2.953, 9.508, 17.565], [10.275, 5.082, 21.666], [4.34, 1.253, 21.295], [7.374, 10.402, 23.482], [1.628, 1.647, 15.133], [9.91, 5.28, 24.859], [10.372, 0.73, 19.267], [5.391, 8.457, 22.701], [7.488, 6.941, 22.377], [0.584, 8.564, 20.377], [3.936, 6.832, 24.199], [4.302, 0.09, 23.386], [4.94, 10.385, 17.677], [7.896, 9.314, 21.289], [9.777, 2.742, 17.948], [5.658, 3.245, 20.082], [6.747, 8.054, 16.895], [0.682, 10.339, 24.412], [10.34, 7.819, 18.365], [7.144, 6.042, 18.74], [3.194, 2.595, 16.02], [1.283, 6.513, 18.646], [10.131, 0.184, 13.566], [4.732, 7.381, 14.153], [8.005, 8.254, 13.934], [8.213, 9.398, 14.18], [8.73, 2.778, 14.745], [8.218, 2.772, 12.003], [9.162, 4.904, 13.932], [9.042, 10.125, 13.153], [4.11, 5.52, 15.885], [0.079, 0.127, 14.715], [2.708, 10.403, 15.58], [6.497, 9.824, 16.629], [3.258, 3.181, 17.16], [4.233, 6.825, 20.341], [2.618, 5.512, 21.02], [0.35, 0.819, 12.674], [5.796, 7.774, 20.124], [9.526, 7.067, 16.844], [6.625, 5.71, 15.262], [3.148, 8.205, 21.193], [8.93, 3.835, 14.289], [3.765, 8.953, 14.579]]}, "structure_after_r2SCAN": {"cell_angstrom": [10.5, 10.5, 30.0], "elements": "O O Si Si Si O O O Si O O Si O O Si O Si O Si Si O O O O O Si O Si O O O O Si O Si Si O O Si O O O O Si O O O O O O Si O O Si O O O O O O Si O Si O Si Si O O O Si Si O O O O O O O Hf O O Hf O Hf O Hf Hf O Hf O Hf Hf O O Hf O O O Hf O O O O O O Hf O O Hf O O Hf O O Hf O Hf O Hf O Hf Hf Hf O Hf O Hf O O O Hf O O O O O O O O O Hf O O Hf Ta O O O C O O C O O O O O O O Ta C Ta O O O O O O C Ta", "tags": "11100011100110011011101000011110000000100010011110101111001111101011100022111121112122111221121122212221122111211111211112212211121212112211111211111111111111111111111111", "positions_angstrom": [[5.471, 9.348, 10.59], [1.501, 0.977, 10.524], [0.598, 6.578, 10.929], [5.177, 0.056, 6.776], [10.236, 8.836, 7.162], [8.065, 0.122, 8.475], [3.126, 3.68, 11.89], [2.756, 9.419, 9.794], [6.884, 2.209, 11.804], [1.141, 4.42, 7.555], [4.697, 5.555, 5.595], [1.546, 3.95, 12.192], [7.634, 10.454, 14.821], [2.021, 5.082, 5.191], [1.091, 3.98, 5.989], [1.208, 8.016, 11.35], [5.315, 7.733, 10.668], [6.965, 6.523, 6.739], [9.08, 10.049, 9.575], [4.817, 5.255, 9.289], [1.055, 6.248, 9.385], [5.476, 10.496, 8.339], [8.019, 6.86, 9.091], [4.266, 1.364, 6.377], [8.49, 2.088, 6.746], [3.159, 6.142, 5.721], [2.283, 10.496, 5.405], [5.366, 0.295, 9.896], [1.234, 5.504, 11.937], [1.266, 3.441, 13.668], [5.114, 6.858, 9.302], [9.384, 10.019, 6.366], [2.674, 8.983, 5.919], [4.204, 9.258, 6.496], [2.622, 1.268, 6.389], [8.585, 3.684, 6.402], [8.774, 4.814, 7.583], [2.877, 6.382, 7.308], [2.586, 0.518, 9.477], [6.706, 0.15, 6.17], [2.934, 7.616, 5.037], [1.292, 8.655, 6.751], [9.514, 0.883, 10.356], [8.154, 0.487, 6.897], [1.854, 2.555, 5.811], [8.404, 9.009, 10.588], [3.252, 4.804, 9.239], [2.876, 9.616, 12.585], [5.322, 4.631, 10.703], [9.471, 7.399, 6.969], [4.648, 4.161, 12.129], [7.084, 4.106, 5.812], [6.722, 7.203, 11.328], [0.183, 1.572, 11.189], [6.5, 1.221, 10.609], [5.069, 10.458, 14.729], [10.009, 3.853, 5.556], [5.543, 4.683, 7.959], [3.847, 7.538, 11.349], [9.491, 6.653, 11.163], [8.174, 7.402, 10.602], [4.759, 5.25, 13.29], [2.675, 8.677, 11.27], [2.164, 1.002, 7.949], [4.867, 6.281, 14.582], [2.068, 5.464, 8.372], [0.492, 3.142, 11.221], [3.994, 1.15, 9.998], [5.593, 2.857, 12.488], [8.352, 6.4, 7.601], [6.032, 5.204, 6.485], [10.206, 9.215, 8.742], [9.116, 4.194, 23.09], [1.61, 11.054, 22.471], [7.844, 3.05, 18.753], [0.01, 4.418, 19.114], [2.622, 0.966, 18.985], [-0.011, 2.707, 16.255], [3.052, 9.454, 22.919], [4.069, 6.296, 18.685], [7.421, 5.305, 21.014], [2.806, 6.803, 17.299], [9.694, 9.538, 24.734], [5.64, 4.526, 21.907], [1.64, 2.459, 24.396], [2.821, 2.418, 22.733], [7.058, 4.872, 19.13], [4.694, 6.523, 21.768], [7.54, 6.92, 16.616], [3.87, 4.236, 22.885], [8.427, 2.275, 22.885], [1.03, 11.249, 20.22], [8.448, 9.582, 18.709], [6.551, 5.61, 23.63], [5.674, 11.198, 21.9], [0.776, 9.944, 17.494], [9.506, 7.888, 22.848], [6.953, 8.601, 24.661], [5.678, 7.474, 23.709], [7.439, 0.982, 17.362], [9.621, 11.029, 22.594], [1.245, 4.41, 22.596], [1.721, 9.506, 24.549], [6.454, 2.808, 22.353], [2.918, 8.52, 15.942], [0.367, 7.78, 24.309], [1.464, 7.67, 22.611], [1.454, 2.575, 21.032], [7.489, 8.3, 20.106], [3.251, 8.593, 18.418], [1.633, 5.885, 24.619], [4.439, 2.108, 19.172], [8.969, 2.559, 21.015], [1.984, 4.822, 17.171], [8.102, 1.019, 19.39], [3.626, 3.611, 18.03], [8.46, 6.098, 22.85], [9.289, 7.424, 19.635], [-0.042, 3.936, 20.988], [8.303, 5.074, 17.247], [0.631, 7.373, 20.679], [2.764, 6.031, 22.91], [0.252, 4.242, 24.29], [6.082, 1.173, 19.836], [8.123, 9.397, 23.256], [9.636, 2.277, 24.578], [2.754, 10.169, 17.356], [10.028, 5.874, 21.459], [4.061, 2.021, 21.063], [7.12, 11.191, 23.254], [1.292, 2.065, 15.041], [9.657, 6.068, 24.63], [10.102, 1.506, 19.02], [5.137, 9.246, 22.472], [7.233, 7.736, 22.14], [0.341, 9.36, 20.152], [3.682, 7.621, 23.971], [4.048, 0.878, 23.157], [4.671, 11.131, 17.405], [7.618, 10.117, 21.045], [9.525, 3.511, 17.749], [5.427, 4.011, 19.866], [6.428, 8.743, 16.752], [0.428, 11.127, 24.184], [10.104, 8.619, 18.161], [6.924, 6.796, 18.522], [2.722, 2.965, 16.143], [1.021, 7.279, 18.444], [9.99, 0.325, 13.603], [4.563, 7.8, 13.997], [8.058, 8.291, 14.224], [8.155, 9.493, 14.199], [7.759, 3.106, 14.995], [8.33, 2.445, 12.238], [8.707, 4.95, 13.911], [9.075, 10.03, 13.139], [3.772, 5.993, 15.712], [-0.259, 0.483, 14.794], [2.474, 10.874, 15.266], [6.232, 10.498, 16.404], [2.762, 3.821, 17.114], [3.964, 7.57, 20.12], [2.361, 6.288, 20.795], [0.268, 0.956, 12.74], [5.537, 8.504, 19.887], [9.311, 7.842, 16.657], [6.338, 6.169, 15.227], [2.903, 8.957, 20.967], [8.228, 4.021, 14.431], [3.602, 9.405, 14.376]]}, "run_times": ["melt and quench of 2 cells with the learned potential PET-MAD, 64 runs (170 atoms): 2,721 to 7,234 s each on 4 vCPUs (AMD EPYC, Intel Xeon).", "r²SCAN relaxation, 125 runs (170 atoms): 143 to 1,451 s each on 16 vCPUs (AMD EPYC, Intel Xeon).", "HSE06 single point, 4 runs (170 atoms): 526 to 774 s each on 16 vCPUs (AMD EPYC, Intel Xeon)."]}